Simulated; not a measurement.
{"conductor": "TiSi2 (C54)", "space_group": "Fddd", "grain_boundary": "asymmetric 67° boundary (-1 3 -1)/(-2 0 1)", "series": ["Asymmetric high-angle grain boundaries in TiSi2 (C54)"], "method_of_the_energies": "Plane-wave PAW DFT in our DFT code, at 0 K, without vibrations or spin–orbit coupling. The periodic cell has 162 atoms, and two boundaries about 16 Å apart, which an inversion makes alike. r²SCAN relaxed its atoms (to 0.015 eV/Å, on a coarser mesh, and without the program's test for saddles) and its third vector. The energies are single points on a mesh of 26 k-points in the whole zone, in a single layer along the normal, with a Gaussian smearing of 0.15 eV extrapolated to none, and with the search for lower electronic states on. Those in PBEsol and RPBE are on r²SCAN's structures, scaled evenly to each method's own bulk volume. The plane waves fade out smoothly around 450 eV in r²SCAN, 450 eV in PBEsol and 450 eV in RPBE. The boundary's energy is the excess over the perfect crystal, strained as each grain is, on the same k-points in the plane, so that much of their error cancels.", "method_of_the_resistance": "Landauer transmission at zero bias between two semi-infinite perfect crystals, from plane-wave PAW DFT in our DFT code, in r²SCAN, PBEsol and LAK (the meta-GGA of Lebeda, Aschebrock and Kümmel), all on one structure. The junction's potential comes from a slab of 237 atoms, with about 15 Å or more of each crystal, k-points that span 38 Å or more, a Gaussian smearing of 0.1 eV and no search for lower electronic states. Each crystal's potential comes from a bulk run of its own. The plane waves fade out smoothly around 360 eV in r²SCAN, 330 eV in PBEsol and 570 eV in LAK. The conductance per area, G, is averaged over the electrons' energies at 300 K, with the atoms at rest, and is summed over 86 inequivalent k-points in r²SCAN, on a fixed mesh of 14×12. With G₁ and G₂ the perfect crystals' ballistic conductances, the specific resistance is 1/G − (1/G₁ + 1/G₂)/2, a formula that takes the arriving electrons' directions to be randomised. 1 fΩ m² is 10⁻¹⁵ Ω m². The junction is one boundary of the periodic cell, cut midway to the next on each side, and not relaxed again. The program's second, refined self-consistent run was left out.", "structure_found_by": "Learned potentials only proposed the structures. 4 independent searches, and one more from their best, made 16,795 trials on the learned PET-MAD-XS, many with annealing, that varied the grains' slide and the boundary's number of atoms, and exchanged unlike atoms, at the crystal's own composition. The learned PET-MAD ranked the best, and another learned potential annealed the lowest again. r²SCAN relaxed 15 candidates, and this is the lowest that ended soundly, as the relaxation's mesh ranked them. No larger repeat was tried, and the search kept the boundary to a layer about 10 Å thick.", "tests": "These tests began from our usual meshes, which have a single layer of k-points along the normal. We tested one randomly drawn high-angle boundary in each of nine conductors, in r²SCAN. Grains about 1.7 times as thick changed the energy by at most 3%. Outside MoSi2, they changed the resistance by 4% in Cu and by under 2% in the rest. In six, 18 Å of each crystal in place of 11, and a finer sum over k-points, each changed the resistance by under 1%. MoSi2's changed by 7% with a longer slab and by 2% with a finer sum. Searches twice as long, from other seeds, changed the energy by at most 1.9% for eight boundaries in elemental metals and eight in compounds, but two of their resistances by 5 and 9%. For one boundary each in CoAl, RhAl, IrAl, NiSi and NiSi2, 22 Å of each crystal in place of 15 changed the resistance by at most 0.4%, though a crystal's potential had strayed by up to 0.5 eV. On 15 ordered grain boundaries in 11 conductors, 25 Å of each crystal in the slab changed the resistance by at most 0.5%. As a second code, SIESTA with TBtrans repeated 21 of our smaller general boundaries and faults in PBEsol, on the same structures and by the same formula. Of those, 9 had guests, and all were drawn at random. Our DFT code's whole resistance differed from SIESTA's by a median 0.9%, and by at most 19%.", "lab_check": "We found no usable measurement of the resistance of a boundary or fault in such a compound. On elemental metals' clean boundaries this method missed its lab check, as in earlier studies, since real polycrystals resisted up to several times as much. These energies haven't been compared with measurements.", "geometry": {"chosen": "At random, from the boundaries with unlike planes on the two sides that fit a small periodic cell, are turned by over 15° and lie over 10° from a symmetric one. It stands for a general boundary, but isn't a draw from a real film's.", "lower grain": {"plane": "(-1 3 -1)", "along_x": "[-3 -1 0]"}, "upper grain": {"plane": "(-2 0 1)", "along_x": "[0 -1 0]"}, "disorientation_deg": 67, "that_smallest_equivalent_rotation's_axis_from_the_boundary's_normal_deg": 90, "largest_strain_of_either_grain_in_the_plane_percent": 0.23, "r²SCAN_lattice_constants_A": [4.779, 8.228, 8.521]}, "energy_J_m2": {"r²SCAN": 1.24, "PBEsol": 1.26, "RPBE": 1.14}, "resistance": {"r²SCAN": {"specific_resistance_fOhm_m2": 2.03, "conductance_per_fOhm_m2": 0.2792, "perfect_crystal's_ballistic_conductance_per_fOhm_m2": {"lower grain": 0.622, "upper grain": 0.668}, "percent_of_channels_reflected": {"lower grain": 55.1, "upper grain": 58.2}, "percent_that_must_reflect_for_want_of_a_channel_at_the_same_wavevector_of_this_cell": {"lower grain": 5.0, "upper grain": 11.0}, "change_in_the_resistance_on_every_other_k_point_percent": 0.3}, "PBEsol": {"specific_resistance_fOhm_m2": 2.03, "conductance_per_fOhm_m2": 0.2788, "perfect_crystal's_ballistic_conductance_per_fOhm_m2": {"lower grain": 0.62, "upper grain": 0.667}, "percent_of_channels_reflected": {"lower grain": 55.1, "upper grain": 58.2}, "percent_that_must_reflect_for_want_of_a_channel_at_the_same_wavevector_of_this_cell": {"lower grain": 5.0, "upper grain": 11.0}, "change_in_the_resistance_on_every_other_k_point_percent": 0.0}, "LAK": {"specific_resistance_fOhm_m2": 2.0, "conductance_per_fOhm_m2": 0.2824, "perfect_crystal's_ballistic_conductance_per_fOhm_m2": {"lower grain": 0.627, "upper grain": 0.671}, "percent_of_channels_reflected": {"lower grain": 54.9, "upper grain": 57.9}, "percent_that_must_reflect_for_want_of_a_channel_at_the_same_wavevector_of_this_cell": {"lower grain": 5.0, "upper grain": 11.0}, "change_in_the_resistance_on_every_other_k_point_percent": -0.1}}, "its_range_across_methods_as_percent_of_their_mean": 1.6, "resistivity_that_one_such_boundary_across_a_line_every_10_nm_would_add_uOhm_cm": {"r²SCAN": 20.3, "PBEsol": 20.3, "LAK": 20.0}, "resistance_over_that_of_a_wall_that_scatters_every_electron_at_random": {"r²SCAN": 1.3, "PBEsol": 1.3, "LAK": 1.3}, "copper_by_the_same_methods": {"of": "the mean of six asymmetric high-angle grain boundaries", "specific_resistance_fOhm_m2": {"r²SCAN": 0.185, "PBEsol": 0.184, "LAK": 0.19}, "this_one's_over_that": {"r²SCAN": 11, "PBEsol": 11, "LAK": 11}}, "another_form_of_this_boundary": {"about": "In r²SCAN, the highest form on which one of the searches ended, as the relaxation's mesh ranked them.", "energy_J_m2": 1.24, "specific_resistance_fOhm_m2": 2.29}, "the_boundary": {"about": "In r²SCAN, against the perfect crystal with as many atoms. An atom is disturbed if its dozen or so nearest neighbours lie, as a root mean square, over 0.25 Å from their places on either side, where one of the wrong element counts as missing.", "repeat's_area_A2": 73.0, "excess_volume_A3_per_A2": 0.07, "disturbed_atoms_per_nm2": 41.1, "thickness_of_their_layer_A": 4.9, "change_in_pairs_within_2.99_A_per_nm2": {"Si–Si": -2.7, "Si–Ti": -9.6, "Ti–Ti": 2.7}, "shortest_distances_A": {"Si–Si": {"here": 2.35, "in_the_bulk": 2.52}, "Si–Ti": {"here": 2.45, "in_the_bulk": 2.55}, "Ti–Ti": {"here": 2.8, "in_the_bulk": 3.19}}, "roomiest_hole's_distance_to_its_atoms_A": {"here": 1.96, "in_the_bulk": 1.74}}, "structure": {"repeat_in_the_plane_A": [[8.2465, 0.0, 0.0], [-4.1171, 8.8487, 0.0]], "lower_crystal": {"fills_the_heights_below_A": 0.0, "vectors_A": [[2.0647, 4.4243, 0.0], [-6.1818, 4.4243, 0.0], [2.0711, -3.7845, 2.2919]], "atoms_A": [["Ti", 2.056, 7.182, -2.005], ["Ti", 4.113, 4.811, -2.579], ["Si", 6.834, 2.127, -4.268], ["Si", 5.505, 2.751, -2.034], ["Si", 5.492, 4.162, -4.899], ["Si", 2.735, 5.458, -0.258]]}, "atoms_between_A": [["Si", 1.394, 3.392, 0.255], ["Si", 3.455, 7.814, 0.259], ["Ti", 4.125, 3.392, 0.273], ["Ti", -2.057, 7.82, 0.301], ["Si", -1.388, 3.404, 0.304], ["Si", 0.68, 7.839, 0.326], ["Si", -0.644, 1.656, 1.941], ["Ti", 2.094, 1.662, 1.985], ["Si", 1.394, 6.089, 1.998], ["Si", 4.816, 1.661, 2.016], ["Ti", 4.133, 6.107, 2.019], ["Si", -1.389, 6.104, 2.051], ["Si", 5.514, 4.042, 2.523], ["Si", -0.648, 8.437, 2.562], ["Ti", 0.003, 4.045, 2.578], ["Ti", 2.102, 8.449, 2.577], ["Si", 2.733, 4.054, 2.595], ["Si", -3.411, 8.476, 2.604], ["Si", 3.492, 2.302, 4.196], ["Ti", 6.234, 2.324, 4.221], ["Si", 0.732, 2.287, 4.268], ["Si", -2.753, 6.746, 4.329], ["Ti", 0.002, 6.745, 4.387], ["Si", 2.709, 6.762, 4.402], ["Si", 7.621, 0.216, 4.751], ["Si", 4.863, 0.263, 4.816], ["Si", -1.436, 4.723, 4.828], ["Si", 1.394, 4.699, 4.844], ["Ti", 4.103, 4.726, 4.905], ["Ti", 2.11, 0.216, 4.953], ["Si", -0.653, 3.064, 6.41], ["Ti", 2.13, 2.959, 6.447], ["Si", 4.858, 2.988, 6.456], ["Si", 1.497, 7.291, 6.634], ["Ti", 4.162, 7.417, 6.763], ["Si", 0.522, 1.08, 6.849], ["Si", 3.699, 0.934, 6.856], ["Ti", 6.239, 0.918, 6.942], ["Si", -1.466, 7.349, 6.968], ["Si", 5.487, 5.25, 7.359], ["Si", 2.758, 5.241, 7.544], ["Ti", 0.048, 5.299, 7.549], ["Si", 3.446, 3.027, 8.623], ["Ti", 6.257, 3.155, 8.624], ["Si", 0.749, 3.039, 8.712], ["Ti", 2.099, 0.644, 8.801], ["Si", 4.848, 0.868, 9.003], ["Si", 7.698, 0.66, 9.025], ["Ti", 2.106, 7.373, 9.296], ["Si", -0.542, 7.279, 9.35], ["Si", -3.409, 7.409, 9.43], ["Ti", 4.198, 5.027, 9.998], ["Si", 1.45, 5.008, 10.027], ["Si", -1.261, 5.037, 10.039], ["Si", -0.699, 2.574, 10.762], ["Si", 4.924, 2.628, 10.788], ["Ti", 2.144, 2.709, 10.838], ["Ti", 4.12, 0.224, 11.265], ["Si", 6.792, 0.196, 11.318], ["Si", 1.43, 0.369, 11.359], ["Ti", -2.007, 6.799, 11.71], ["Si", 0.792, 6.746, 11.766], ["Si", 3.477, 6.747, 11.766], ["Ti", 0.078, 4.395, 12.386], ["Si", 5.549, 4.418, 12.412], ["Si", 2.865, 4.424, 12.427], ["Si", 3.445, 1.994, 13.027], ["Ti", 6.234, 2.017, 13.031], ["Si", 0.773, 2.038, 13.052], ["Ti", 4.15, 8.497, 13.5], ["Si", 1.344, 8.49, 13.555], ["Si", -1.309, 8.472, 13.555], ["Si", -0.671, 6.111, 14.107], ["Ti", 2.112, 6.13, 14.109], ["Si", 4.897, 6.14, 14.114], ["Si", -1.275, 3.756, 14.718], ["Ti", 4.196, 3.751, 14.719], ["Si", 1.42, 3.757, 14.734], ["Si", 7.585, 1.37, 15.293], ["Ti", 2.128, 1.377, 15.305], ["Si", 4.909, 1.375, 15.305]], "upper_crystal": {"fills_the_heights_above_A": 15.568, "vectors_A": [[-8.2465, 0.0, 0.0], [4.1171, -8.8487, 0.0], [-4.1203, 4.1017, 1.1503]], "atoms_A": [["Ti", 2.117, 6.125, 14.131], ["Ti", 4.177, 3.751, 14.705], ["Si", 7.577, 1.378, 15.281], ["Si", 4.897, 1.378, 15.281], ["Si", 6.96, 3.751, 14.705], ["Si", 1.394, 3.751, 14.705]]}}, "notes_on_the_results": {"doubts": ["In r²SCAN another form, within 0.01 J/m² of this one, resists 13% more."]}, "run_times": ["r²SCAN relaxation of the bulk, in our DFT code (6 atoms): 46 s on 16 vCPUs (AMD EPYC).", "r²SCAN relaxation of the two strained crystals, in our DFT code (6 atoms): 215 s on 16 vCPUs (AMD EPYC).", "search for the boundary's low forms, on the learned potentials PET-MAD-XS and PET-MAD, 5 runs: 5,444 to 5,493 s each on 32 vCPUs (AMD EPYC, Intel Xeon).", "anneals by molecular dynamics, and relaxations with a learned potential, and not DFT, 3 runs (162 to 174 atoms): 507 to 651 s each on one shared H100.", "r²SCAN relaxation of a form of the boundary, in our DFT code, 15 runs (156 to 174 atoms): 10 to 15 s each on one H200.", "r²SCAN single points of the grains' perfect crystals, in our DFT code, 2 runs (6 atoms): 7 to 15 s each on one H200.", "r²SCAN single point of the bicrystal, in our DFT code, 2 runs (162 to 168 atoms): 30 to 32 s each on one H200.", "PBEsol relaxation of the bulk, in our DFT code (6 atoms): 30 s on 16 vCPUs (AMD EPYC).", "PBEsol single point of the bicrystal, in our DFT code (162 atoms): 19 s on one H200.", "PBEsol single points of the grains' perfect crystals, in our DFT code (6 atoms): 16 s on one H200.", "RPBE relaxation of the bulk, in our DFT code (6 atoms): 29 s on 16 vCPUs (AMD EPYC).", "RPBE single point of the bicrystal, in our DFT code (162 atoms): 23 s on one H200.", "RPBE single points of the grains' perfect crystals, in our DFT code (6 atoms): 14 s on one H200.", "r²SCAN transmission in our DFT code, 2 runs (237 to 240 atoms): 71 s each on one H200.", "PBEsol transmission in our DFT code (237 atoms): 74 s on one H200.", "LAK transmission in our DFT code (237 atoms): 116 s on one H200."]}